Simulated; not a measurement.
{"series": "Fluorite oxides with 2 Ba on cation sites and 2 anion vacancies, in a cell of 32 formula units, stress-free", "what_changes": "the host", "about": "These values are gathered from the members' own records, and the series may have further members that aren't given here. A pair of members is compared in the methods that have both. The methods disagree on it if two put it in opposite orders, each by more than any stated margin, and it's otherwise too close to tell if one is within that margin. Signs are counted likewise. A percentage is null where the mean size is within the margin. Agreement between methods doesn't show that they're right.", "quantities": [{"quantity": "the monoclinic (P2₁/c) phase's energy over the polar phase's, in meV per formula unit"}, {"quantity": "the tetragonal (P4₂/nmc) phase's energy over the polar phase's, in meV per formula unit"}, {"quantity": "the polar phase's gap, in eV", "methods_and_checks": ["DFT, from structures that the learned potential PET-MAD proposed. Each semilocal functional has its own relaxations, and any other method is a single point on those of r²SCAN+rVV10. The gap counts a defect's level. The nearest checks against measurements follow. The HSE06 gap, against a film of Hf0.5Zr0.5O2: 6% too high on 1 value (mark 10%). This met our marks."], "members": [{"member": "Hf0.5Zr0.5O2", "r²SCAN+rVV10": 4.25, "r²SCAN": 4.27, "PBEsol": 3.72, "LDA": 3.71, "HSE06": 5.32}, {"member": "HfO2", "r²SCAN+rVV10": 4.37, "r²SCAN": 4.41, "PBEsol": 3.81, "LDA": 3.78, "HSE06": 5.44}, {"member": "ZrO2", "r²SCAN+rVV10": 4.15, "r²SCAN": 4.18, "PBEsol": 3.64, "LDA": 3.62, "HSE06": 5.21}, {"member": "Hf0.75Zr0.25O2", "r²SCAN+rVV10": 4.22, "r²SCAN": 4.24, "PBEsol": 3.69, "LDA": 3.68, "HSE06": 5.29}, {"member": "Hf0.25Zr0.75O2", "r²SCAN+rVV10": 4.18, "PBEsol": 3.66, "LDA": 3.64, "HSE06": 5.24}]}, {"quantity": "the barrier to uniform reversal across the cation planes, in meV per formula unit"}, {"quantity": "the barrier on the lowest free path found, in meV per formula unit"}, {"quantity": "the polarisation that reverses across the cation planes, in μC/cm²", "methods_and_checks": ["DFT, from structures that the learned potential PET-MAD proposed. Each semilocal functional has its own relaxations, and any other method is a single point on those of r²SCAN+rVV10. The nearest checks against measurements follow, for r²SCAN+rVV10. The polarisation by the tetragonal route, against spontaneous ones inferred from Y-doped HfO2 films: 12% off on 3 values (mark 20%). This met our marks. That polarisation, against √3 times the remanent one of (111) HfO2 films with Ce, Y or Zr: 2.1 times as large on 5 values (mark 20%); the changes are 46% off; 2 of 2 go the right way. This missed our marks. A remanent value counts only the part of a film that is polar and switches."], "members": [{"member": "Hf0.5Zr0.5O2", "r²SCAN+rVV10": 60.0, "r²SCAN": 61.7, "PBEsol": 60.6, "LDA": 60.0}, {"member": "HfO2", "r²SCAN+rVV10": 61.2, "r²SCAN": 62.9, "PBEsol": 61.6, "LDA": 61.0}, {"member": "ZrO2", "r²SCAN+rVV10": 59.8, "r²SCAN": 61.6, "PBEsol": 60.4, "LDA": 59.9}, {"member": "Hf0.75Zr0.25O2", "r²SCAN+rVV10": 60.4, "r²SCAN": 62.2, "PBEsol": 61.0, "LDA": 60.4}, {"member": "Hf0.25Zr0.75O2", "r²SCAN+rVV10": 59.5, "r²SCAN": 61.4, "PBEsol": 60.3, "LDA": 59.7}], "agreement": {"margin": 0.3, "all methods": {"on_each_member's_sign": {"agree": 5, "disagree": 0}, "on_each_pair's_order": {"agree": 7, "disagree": 0}}, "r²SCAN against r²SCAN+rVV10": {"on_each_member's_sign": {"agree": 5, "disagree": 0}, "on_each_pair's_order": {"agree": 7, "disagree": 0}, "mean_difference": 1.78, "mean_absolute_difference_in_changes_between_members_as_percent_of_their_mean_size": 12.5}, "PBEsol against r²SCAN+rVV10": {"on_each_member's_sign": {"agree": 5, "disagree": 0}, "on_each_pair's_order": {"agree": 7, "disagree": 0}, "mean_difference": 0.6, "mean_absolute_difference_as_percent_of_the_mean_size": 1.0, "mean_absolute_difference_in_changes_between_members_as_percent_of_their_mean_size": 20.0}, "LDA against r²SCAN+rVV10": {"on_each_member's_sign": {"agree": 5, "disagree": 0}, "on_each_pair's_order": {"agree": 7, "disagree": 0}, "mean_difference": 0.02, "mean_absolute_difference_as_percent_of_the_mean_size": 0.2, "mean_absolute_difference_in_changes_between_members_as_percent_of_their_mean_size": 22.5}}}]}